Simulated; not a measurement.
{"formula": "Pt2RhIn", "space_group": "P4/mmm", "property": "band gap", "method": {"name": "HSE06, without phonons or spin–orbit coupling", "program": "dft", "known_error": "In our tests HSE06 closed several narrow gaps, of up to 0.3 eV, and an optical one of 0.75 eV. A zero can also be false where the real crystal has a lower symmetry."}, "values": {"band_gap_eV": 0.0, "band_gap_with_spin_orbit_eV": null}, "structure": {"cell": {"a": 3.93, "c": 4.095}, "sites": [["Pt", "2e", 0, 0.5, 0.5], ["Rh", "1a", 0, 0, 0], ["In", "1c", 0.5, 0.5, 0]], "relaxed_in": "r²SCAN", "starting_structure": "a calculated one from the Alexandria database"}, "ground_state": {"method": "r²SCAN", "program": "dft", "energy_above_hull_meV_per_atom": 22, "band_gap_eV": 0.0, "band_gap_with_spin_orbit_eV": 0.0, "magnetic_order": "none"}, "notes_on_the_results": {"notes": ["HSE06 with spin–orbit coupling wasn't run, since so plain a metal would have no gap with it either."]}, "run_times": {"this_property": ["HSE06 single point with band energies (4 atoms, 250 k-points, bands at 7 k-points): 16 s on 16 vCPUs (AMD EPYC)."]}}